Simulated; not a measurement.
{"formula": "RbCuMnSe2", "space_group": "I-4m2", "property": "effective masses", "method": {"name": "r²SCAN without spin–orbit coupling or phonons, as the bare bands' conductivity masses, averaged over each edge's carriers at 300 K", "program": "The DFT code and BoltzTraP2 26.3.1", "known_error": "We have no test on magnets, whose masses depend strongly on the functional."}, "notes": ["A carrier's mass is the harmonic mean over directions.", "The distance to the next band is the least at one k-point, among the states within 0.1 eV of the edge.", "The masses are averaged over magnetic domains.", "The moments are held in their order, which a real crystal may have lost at 300 K. Another order, even of nearly the same energy, can halve or double a heavy mass.", "Values are capped at 50 mₑ. A heavier mass is only rough, and the interpolation's noise can make it far too light.", "The remaining notes are on the crystal's structure and ground state.", "r²SCAN can choose the wrong magnetic order, or give one to a crystal that really has none."], "caution": "The crystal's structure or ground state is in some doubt; see the notes after the results.", "structure": {"cell": {"a": 4.102, "c": 14.275}, "sites": [["Rb", "2a", 0, 0, 0], ["Cu", "2c", 0, 0.5, 0.25], ["Mn", "2d", 0, 0.5, 0.75], ["Se", "4e", 0, 0, 0.353]], "relaxed_in": "r²SCAN", "starting_structure": "a calculated one, made by putting other elements into a structure from the Materials Project or the Crystallography Open Database and relaxing it with the learned potential PET-OMat"}, "values": {"electron_mass_mₑ": 0.31, "electron_masses_by_direction_mₑ": {"in the ab plane": 0.32, "along c": 0.3}, "electron_density_of_states_mass_mₑ": 0.3, "effective_density_of_conduction_states_at_300_K_per_cm3": 4.1e+18, "distance_to_the_next_conduction_band_of_its_spin_eV": 0.22, "hole_mass_mₑ": 1.2, "hole_masses_by_direction_mₑ": {"in the ab plane": 0.81, "along c": "over 50"}, "hole_density_of_states_mass_mₑ": 2.8, "effective_density_of_valence_states_at_300_K_per_cm3": 1.2e+20, "distance_to_the_next_valence_band_of_its_spin_eV": 0.15}, "ground_state": {"method": "r²SCAN", "program": "dft", "energy_above_hull_meV_per_atom": 0, "magnetic_order": "antiferromagnetic"}, "notes_on_the_results": {"notes": ["Holes: 0.81 mₑ in the ab plane and 100 along c, with a harmonic mean of 1.22. Their density-of-states mass, with all bands and valleys, is 2.79 mₑ. At the edge's own wavevector, the next band of its spin lies 0.28 eV lower. Among the states within 0.1 eV of the edge, that vertical distance falls to about 0.15 eV.", "The magnetic cell is twice as large as the crystal's primitive cell. That folds the bands, so the next band can be the same one, brought from another wavevector.", "The remaining notes are on the crystal's structure and ground state.", "Without a U, the gap in r²SCAN of a compound with moments on an open d shell can be several times too narrow."]}, "run_times": {"this_property": ["r²SCAN single point with band energies, 6 runs (10 atoms, 160 k-points, spin-polarised): from 28 s (bands at 42 k-points) to 2.1 min (bands at 256 k-points) on 16 vCPUs (Intel Xeon), summing to 7.9 min.", "r²SCAN single point with band energies (10 atoms, 160 k-points, bands at 1 k-point, spin-polarised): 95 s on 4 vCPUs (Intel Xeon).", "BoltzTraP2, band interpolation and Boltzmann transport (10 atoms, 10 bands, 578 irreducible k-points): 15 s on 4 vCPUs (Intel Xeon).", "Together these used 2.2 vCPU-hours."]}}